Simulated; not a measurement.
{"formula": "Y2Mg2Fe", "space_group": "I4/mmm", "property": "a calculation that gave no result", "of": {"calculation": "small strains"}, "method": {"name": "small strains, for the crystal as relaxed in r²SCAN", "program": "The DFT code for the ground state"}, "notes": ["The remaining notes are on the crystal's structure and ground state.", "r²SCAN puts the magnetic metals Cr, Fe and Co too low in energy beside many of their compounds, so one that has been made can seem unstable, most of all where that element is among its competing phases.", "r²SCAN can give a metal moments that are too large, or that the real one lacks, and can choose the wrong order."], "structure": {"cell": {"a": 3.452, "c": 20.279}, "sites": [["Y", "4e", 0, 0, 0.4148], ["Mg", "4e", 0, 0, 0.2034], ["Fe", "2a", 0, 0, 0]], "relaxed_in": "r²SCAN", "starting_structure": "a guess, made by putting other elements into a known structure and scaling its cell"}, "ground_state": {"method": "r²SCAN", "program": "dft", "energy_above_hull_meV_per_atom": 112, "magnetic_order": "antiferromagnetic"}, "notes_on_the_results": {"notes": ["A strained cell's electrons did not reach self-consistency."]}, "run_times": {"this_calculation": ["r²SCAN relaxation in a fixed cell for the elastic constants, 4 runs (10 atoms, 1,600 k-points, spin-polarised): from 43 s to 2.2 min (both of those: 4 steps) on 16 vCPUs, summing to 5.7 min.", "r²SCAN relaxation in a fixed cell for the elastic constants (10 atoms, 1,600 k-points, spin-polarised, 3 steps): 1.8 min on 16 vCPUs (AMD EPYC).", "r²SCAN relaxation in a fixed cell for the elastic constants, with its SCF unconverged, 4 runs (10 atoms, 1,600 k-points, spin-polarised): 8.9 to 20 min each on 16 vCPUs, summing to 59 min.", "Together these used 18 vCPU-hours."]}}